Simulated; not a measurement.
{"film": "amorphous In–Ga–Zn oxide (In:Ga:Zn = 1:4:1)", "defect": "one H in an oxygen vacancy", "method": "Plane-wave PAW DFT in VASP 6.6.1, with the potentials In_d, Ga_d_GW, Zn, O and H, at 450 eV, in a periodic amorphous cell of about 72 metal atoms, made self-consistent at the one k-point (¼, ¼, ¼). Each run begins with a rough one in PBEsol, which in a charged cell gives a BRMIX warning, as it starts from neutral atoms. Every run is a single point at a structure that r²SCAN relaxed in our DFT code, in a cell that a learned potential had quenched. A defect's structure is a minimum from a search about one site. It needn't be the lowest there, nor its charge the stable one. The cell has one defect for about 100 O, and a uniform background cancels any charge. Its O are matched to the perfect film's by the least movement, which also names any vacant site, and a distance from the defect is from the nearest of that site and its H. r²SCAN and LAK are meta-GGAs, and HSE06 is a screened hybrid. A quadrupole coupling, as NMR sees it, is C_Q = eQV_zz/h, where V_zz is the largest principal value in size of the electric field gradient at the nucleus, with the atoms at rest and no spin. η is that tensor's asymmetry, from 0 to 1, and near 1 the sign of C_Q means little. Q is 2.85783 for ²H, −25.58 for ¹⁷O, 772 for ¹¹⁵In, 107 for ⁷¹Ga and 122 for ⁶⁷Zn, in mb (Pyykkö, Mol. Phys. 116, 1328, 2018), the last good to 8%. The cores are frozen, so their polarisation is left out. The atoms described are any H, any hydroxyl's O, the nearest metal to any H on metal and, where electrons are trapped, the nearby metal or pair of metals whose spheres gain most s electrons in r²SCAN. Beside an H, those must also match the metals that hold the electrons in our DFT code. If that leaves no O or no metal, the most changed one is added, which is that within 4 Å whose 1s level the defect moves most, up or down. In, Ga and Zn count as bonded to O within 2.65, 2.35 and 2.5 Å, and to H within 2.45, 2.2 and 2.25, and H to O within 1.3.", "film's_making": "The film is modelled by 8 cubic, periodic and stoichiometric cells of 174 atoms, with no surface and no hydrogen of their own. A learned potential cooled each from a melt, at 10 K/ps from 1,900 to 700 K, at no pressure. r²SCAN relaxed the cells to zero pressure, though a cube keeps a shear stress of about 1 GPa, and aged them: it put a vacancy (neutral, and +2) or a proton at each O, or a hydride beside each metal atom, relaxed, undid that and relaxed again, and kept any form that was over 0.04 eV lower with no O–O or metal–metal bond. A wider search can still find lower ones. A sputtered or ALD film isn't made so, and its structure may differ.", "known_errors": "Against PySCF's r²SCAN with all electrons in 11 small molecules, the gradients at In, Ga and Zn were on average 10 to 12% too small with the usual potentials, and 2 to 4% with semicore ones, which free the next s and p shells. With either they were about 4% too small at O, and 3% too large at H. In four cells of amorphous InGaZnO₄, semicore potentials raised In's by 10%, Ga's by 9% and Zn's by 4%. No value here is corrected for that. In five defects' cells with the usual potentials, a cutoff of 600 eV or four k-points moved an element's in r²SCAN by under 1% on average. No larger cell was tried, and no second code has repeated a film.", "lab_check": "Against seven measured couplings of Zn, Ga and O in crystalline oxides and hydroxides, r²SCAN's median miss was 20%, which misses our bar of 15%, LAK's 20% and HSE06's 18%. r²SCAN's were 20 to 26% too small at three Ga, 43% at the one Zn, and up to 17% too large at three O. With semicore potentials, which we tried afterwards, its median miss was 18%. We found none at In or H, or in a film.", "series": "Quadrupole couplings: single H atoms in oxygen vacancies in amorphous In–Ga–Zn oxide (In:Ga:Zn = 1:4:1)", "cell": {"name": "cell 3, site 107", "atoms_with_no_defect": "In12 Ga48 Zn12 O102", "side_Å": 12.95, "film's_density_g/cm³": 5.53}, "charge": "+1", "hydrogen_is": "H on metal", "metals_about_the_vacant_site_in_the_perfect_film": "Ga3", "atoms_within_4_Å_of_the_defect_or_described_below,_by_their_numbers_in_this_cell,_xyz_in_Å": "the vacant site: 0.09 -0.03 -0.30; H 173: 0.00 0.00 0.00; Ga 55: 0.65 -0.09 1.63; Ga 40: -1.69 -0.19 -0.50; Ga 23: 1.64 0.18 -2.22; O 112: 2.49 -0.58 -0.76; O 129: -2.18 -1.38 0.77; O 170: -2.27 1.51 -0.05; O 78: -0.49 1.05 2.49; O 103: 0.40 -1.86 2.05; O 74: 0.87 1.79 -2.31; O 89: -2.20 -0.61 -2.18; O 135: 2.36 0.21 2.08; O 171: 0.88 -1.01 -3.36; O 108: 1.04 -3.11 -1.36; O 91: 0.42 3.40 0.06; Ga 45: 2.53 -2.44 -0.60; Ga 37: -1.30 -2.59 1.90; In 11: -0.55 3.17 -1.87; In 4: -1.94 2.44 1.92; In 8: -1.14 -1.62 -3.65; Ga 50: 3.98 0.46 -0.25; O 125: 3.41 2.17 -0.54", "nuclei": [{"nucleus": "²H of atom 173", "is": "an H on metal", "neighbours_(and_how_many_O_each_metal_has)": "Ga at 1.76 Å (3 O), Ga at 1.77 Å (3 O); nearest O at 2.67 and 2.69 Å", "C_Q_MHz": {"r²SCAN": 0.057, "LAK": 0.058, "HSE06": 0.06}, "η": {"r²SCAN": 0.42, "LAK": 0.43, "HSE06": 0.41}}, {"nucleus": "¹⁷O of atom 112", "is": "the most changed O within 4 Å", "neighbours_(and_how_many_O_each_metal_has)": "Ga at 1.85 Å (4 O), Ga at 1.88 Å (4 O), Ga at 1.89 Å (4 O)", "from_the_defect_Å": 2.5, "in_the_perfect_film": "Ga at 1.84 Å (4 O), Ga at 1.85 Å (4 O), Ga at 1.87 Å (4 O)", "moved_from_there_Å": 0.16, "in_the_perfect_film_in_r²SCAN": {"C_Q_MHz": 6.07, "η": 0.13}, "C_Q_MHz": {"r²SCAN": 5.31, "LAK": 5.02, "HSE06": 5.47}, "η": {"r²SCAN": 0.27, "LAK": 0.29, "HSE06": 0.27}}, {"nucleus": "⁷¹Ga of atom 55", "is": "the nearest metal to an H on metal", "neighbours": "O at 1.79, 1.83 and 1.83 Å; H at 1.76 Å; nearest metal Ga at 3.16 Å", "from_the_defect_Å": 1.76, "in_the_perfect_film": "O at 1.80, 1.85, 1.85 and 1.88 Å; nearest metal Ga at 3.17 Å", "moved_from_there_Å": 0.14, "in_the_perfect_film_in_r²SCAN": {"C_Q_MHz": -12.8, "η": 0.72}, "C_Q_MHz": {"r²SCAN": 22.5, "LAK": 22.7, "HSE06": 24.0}, "η": {"r²SCAN": 0.4, "LAK": 0.4, "HSE06": 0.4}}], "other_atoms_within_4_Å": {"columns": "the atom (and its neighbours), its distance from the defect in Å, C_Q in MHz in the perfect film in r²SCAN, the same here in r²SCAN, LAK and HSE06, and η here in r²SCAN", "rows": ["Ga 40 (3 O and 1 H, was 4 O) 1.77 11.0 27.1 27.1 28.5 0.39", "Ga 23 (4 O) 2.48 25.7 22.8 22.9 23.6 0.42", "O 129 (InGa2) 2.69 4.70 4.97 4.65 5.14 0.65", "O 170 (InGa2) 2.73 4.56 4.31 3.98 4.56 0.43", "O 78 (InGa2) 2.75 5.58 5.57 5.15 5.82 0.61", "O 103 (Ga3) 2.80 5.24 5.13 4.70 5.39 0.31", "O 74 (InGaZn) 2.82 5.25 5.63 5.20 5.84 0.84", "O 89 (In2Ga) 3.02 5.42 5.86 5.42 6.13 0.60", "O 135 (Ga2Zn) 3.15 -4.88 -5.07 -4.83 -5.24 0.61", "O 171 (InGa2) 3.31 5.87 5.66 5.30 5.85 0.25", "O 108 (InGaZn) 3.39 5.46 5.34 5.04 5.53 0.43", "O 91 (InGa2) 3.43 3.78 3.83 3.52 4.03 0.75", "Ga 45 (4 O) 3.45 -9.8 -13.0 -12.9 -13.6 0.52", "Ga 37 (4 O) 3.47 -19.7 -22.3 -22.4 -23.3 0.34", "In 11 (5 O) 3.62 283 267 264 280 0.53", "In 4 (5 O) 3.67 -286 -304 -301 -320 0.41", "In 8 (5 O) 3.91 96 130 129 135 0.36", "Ga 50 (4 O) 3.92 13.2 -17.7 -17.8 -18.5 0.69", "O 125 (Ga2Zn) 3.99 5.93 5.66 5.33 5.83 0.60"]}, "run_times": ["r²SCAN ground state, with core levels and field gradients, in VASP, 2 runs (174 atoms): 761 to 770 s each on 16 vCPUs (AMD EPYC).", "LAK ground state, with core levels and field gradients, in VASP (174 atoms): 1,139 s on 16 vCPUs (AMD EPYC).", "HSE06 ground state, with core levels and field gradients, in VASP (174 atoms): 4,271 s on 16 vCPUs (AMD EPYC)."]}